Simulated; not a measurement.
{"material": "Fm-3m TiN(100) on P6₃/mmc Zr(10-10)", "family": "joints between two conductors", "design": {"substrate": "Zr", "film": "TiN", "fit": 1}, "method": "One abrupt interface between two stoichiometric slabs in vacuum, at 0 K, with the film strained to the substrate. Indices are on the axes of each space group's standard setting. Each crystal was relaxed beforehand in r²SCAN+rVV10 in VASP. The learned potential PET-MAD ranked its faces and endings, and with D3 chose the arrangement, and but for magnetic metals and some other magnets set the film's thinning and inner displacements and each slab's far face, which DFT holds as they are. r²SCAN+rVV10 in our DFT code (PAW, 480 eV, dipole correction) relaxed up to 6 Å on each side of the interface, and the same atoms of each slab alone, for up to three pairs of endings. The values are those of the pair with the highest work of separation less the cost of its two cuts, which is the potential's less what the bare slabs gain in DFT.", "check_against_measurements": {"summary": "The works were compared with published values for 30 pairs. The 6 pairs of solid elements, whose values rest on estimated surface energies, were 0.27 J/m² off (root mean square), but the 24 of a metal on a carbide, nitride or boride, mostly measured as liquid drops and then raised by 28% (the median by which the solid metals' calculated surface energies exceed their liquids' measured surface tensions), were 1.3 J/m² too high on average, and their differences hardly beat predicting none (1.15 against 1.26 J/m²). The work functions of 41 faces, nearly all of elements, were 0.31 eV off, and 0.11 eV too low on average. Works between other compounds, and the distance, are unchecked. About a fifth of the library was added after this comparison: most of its magnets, ordered alloys and semimetals, every crystal of over 24 atoms, and those with Pr, Nd or a noble gas.", "properties": {"work of separation": {"bar": "missed, with an error in a change of 1.18 J/m², against a bar of 0.45 and 1.44 for predicting no change", "least_change_taken_as_resolved": "1.45 J/m²"}, "contact potential": {"bar": "missed, with an error in a change of 0.41 eV, against a bar of 0.30 and 0.82 for predicting no change", "least_change_taken_as_resolved": "0.45 eV"}}}, "warnings": ["Nothing tests how far the two crystals would react in time, or whether this interface could be grown. Other faces, endings or oxygen contents can give very different values."], "caution": "Some of these results are doubtful; see the notes after them.", "substrate": {"formula": "Zr", "space_group": "P6_3/mmc", "lattice_lengths_A": [3.236, 3.236, 5.14], "face": "(10-10)", "cells_in_the_ending": 1, "outer_planes_before_relaxing": "Zr, Zr at 0.9 Å, Zr at 2.8 Å", "bare_work_function_eV": 3.8}, "film": {"formula": "TiN", "space_group": "Fm-3m", "lattice_lengths_A": [4.233, 4.233, 4.233], "face": "(100)", "cells_in_the_ending": 1, "outer_planes_before_relaxing": "TiN, TiN at 2.1 Å", "on_the_relaxed_bare_face": "each element's outermost atom lies at a depth of 0.0 Å for N and 0.2 Å for Ti", "note": "The lattice lengths are the unstrained crystal's, and the bare levels the strained film's.", "bare_work_function_eV": 2.84}, "fit": "11 cells of TiN(100) on 6 of Zr(10-10), with [012] along [1-210], in 99.8 Å² and 192 atoms; the film is strained by +3.1% and −1.8% in the plane and −0.1% along its normal", "values": {"work_of_separation_J_per_m2": 2.95, "shortest_distance_across_A": 2.19, "contact_potential_eV": -0.95}, "standard_errors": {}, "definitions": {"work_of_separation_J_per_m2": "The energy to part the interface into two relaxed slabs, with the film still strained.", "shortest_distance_across_A": "The shortest distance between an atom of the substrate and one of the film.", "contact_potential_eV": "The film's work function less the substrate's, on the bare faces that join."}, "search": ["the learned potential PET-MAD, with D3's dispersion, relaxed 32 placings, and has a work of separation of 3.11 J/m² for this one", "Zr ends, before relaxing and in one cell of its face, in Zr, Zr at 0.9 Å, Zr at 2.8 Å", "TiN ends, before relaxing and in one cell of its face, in TiN, TiN at 2.1 Å"], "other_endings": [], "bonding": "shortest distance across 2.19 Å (N–Zr, the film's atom first); contacts within 1.17 times their covalent radii and 0.7 Å of both atoms' shortest: N–Zr 11.0 per nm² at 2.19–2.27 Å, Ti–Zr 1.0 per nm² at 3.61 Å", "structure": {"cell_A": [[-9.709, 0.0, 0.0], [-3.236, -10.28, 0.0], [0.0, 0.0, 38.4]], "symbols": "Zr Zr Zr Zr Zr Zr Zr Zr Zr Zr Zr Zr Zr Zr Zr Zr Zr Zr Zr Zr Zr Zr Zr Zr Zr Zr Zr Zr Zr Zr Zr Zr Zr Zr Zr Zr Zr Zr Zr Zr Zr Zr Zr Zr Zr Zr Zr Zr Zr Zr Zr Zr Zr Zr Zr Zr Zr Zr Zr Zr Ti N Ti N Ti N Ti N Ti N Ti N Ti N Ti N Ti N Ti N Ti N Ti N Ti N Ti N Ti N Ti N Ti N Ti N Ti N Ti N Ti N Ti N Ti N Ti N Ti N Ti N Ti N Ti N Ti N Ti N Ti N Ti N Ti N Ti N Ti N Ti N Ti N Ti N Ti N Ti N Ti N Ti N Ti N Ti N Ti N Ti N Ti N Ti N Ti N Ti N Ti N Ti N Ti N Ti N Ti N Ti N Ti N Ti N Ti N Ti N Ti N Ti N Ti N Ti N Ti N Ti N", "substrate_atoms": 60, "positions_from_the_learned_potential_A": [[-6.49, -1.28, 6.98], [-8.1, -3.85, 7.87], [-8.1, -1.28, 9.67], [-9.72, -3.85, 10.58], [-6.47, -1.28, 12.44], [-8.09, -3.86, 13.37], [-8.26, -1.12, 15.41], [-9.9, -3.86, 16.06], [-6.41, -1.16, 18.54], [-8.52, -4.88, 18.64], [-3.25, -1.28, 6.98], [-4.87, -3.85, 7.87], [-4.86, -1.28, 9.67], [-6.48, -3.85, 10.58], [-3.24, -1.28, 12.44], [-4.85, -3.86, 13.37], [-4.63, -1.37, 15.44], [-6.74, -3.46, 16.03], [-3.57, -0.41, 18.57], [-5.27, -3.85, 18.66], [-6.49, -6.42, 6.98], [-8.1, -8.99, 7.87], [-8.1, -6.42, 9.67], [-9.72, -8.99, 10.58], [-6.47, -6.43, 12.44], [-8.09, -9.0, 13.37], [-8.24, -6.44, 15.28], [-9.43, -9.22, 16.08], [-6.32, -5.97, 17.28], [-7.84, -7.9, 18.6], [-9.73, -1.28, 6.98], [-1.63, -3.85, 7.87], [-1.63, -1.28, 9.67], [-3.24, -3.85, 10.58], [-9.71, -1.28, 12.44], [-1.62, -3.86, 13.37], [-1.62, -1.27, 15.58], [-3.4, -4.2, 16.1], [-9.23, -2.1, 18.58], [-2.36, -3.0, 18.6], [-3.25, -6.42, 6.98], [-4.87, -8.99, 7.87], [-4.86, -6.42, 9.67], [-6.48, -8.99, 10.58], [-3.24, -6.43, 12.44], [-4.85, -9.0, 13.37], [-4.9, -6.43, 14.94], [-6.29, -8.9, 16.06], [-4.33, -7.0, 18.57], [-3.93, -9.84, 18.64], [-9.73, -6.42, 6.98], [-11.34, -8.99, 7.87], [-11.33, -6.42, 9.67], [-3.24, -8.99, 10.58], [-9.71, -6.43, 12.44], [-11.33, -9.0, 13.37], [-11.22, -6.49, 15.31], [-3.15, -8.72, 16.04], [-11.31, -5.88, 18.57], [-10.81, -8.73, 18.63], [-7.56, -7.78, 31.24], [-9.47, -6.84, 31.42], [-9.48, -6.85, 29.25], [-7.56, -7.78, 29.27], [-7.57, -7.78, 27.17], [-9.48, -6.85, 27.14], [-9.48, -6.84, 25.05], [-7.56, -7.78, 25.05], [-7.57, -7.78, 22.91], [-9.48, -6.85, 22.95], [-9.5, -6.84, 20.9], [-7.59, -7.79, 20.82], [-3.44, -0.31, 31.24], [-8.59, -9.65, 31.42], [-8.6, -9.65, 29.25], [-3.44, -0.3, 29.27], [-3.45, -0.3, 27.17], [-8.59, -9.65, 27.14], [-8.6, -9.65, 25.06], [-3.45, -0.3, 25.05], [-3.46, -0.3, 22.93], [-8.6, -9.65, 22.95], [-8.65, -9.66, 20.9], [-3.47, -0.31, 20.84], [-5.5, -4.04, 31.24], [-7.41, -3.11, 31.42], [-7.42, -3.11, 29.25], [-5.5, -4.04, 29.27], [-5.51, -4.04, 27.17], [-7.42, -3.11, 27.14], [-7.42, -3.11, 25.06], [-5.5, -4.05, 25.05], [-5.5, -4.05, 22.92], [-7.41, -3.11, 22.95], [-7.38, -3.08, 20.9], [-5.47, -4.04, 20.85], [-4.62, -6.85, 31.24], [-6.53, -5.91, 31.42], [-6.54, -5.91, 29.25], [-4.62, -6.85, 29.27], [-4.62, -6.85, 27.17], [-6.53, -5.91, 27.14], [-6.53, -5.91, 25.05], [-4.62, -6.85, 25.05], [-4.63, -6.85, 22.91], [-6.53, -5.91, 22.91], [-6.51, -5.92, 20.81], [-4.62, -6.86, 20.8], [-3.74, -9.65, 31.24], [-5.65, -8.71, 31.42], [-5.65, -8.72, 29.25], [-3.74, -9.65, 29.27], [-3.74, -9.65, 27.17], [-5.65, -8.71, 27.14], [-5.66, -8.71, 25.05], [-3.74, -9.65, 25.06], [-3.76, -9.65, 22.94], [-5.66, -8.72, 22.94], [-5.7, -8.73, 20.89], [-3.78, -9.67, 20.87], [-2.56, -3.11, 31.24], [-4.47, -2.17, 31.42], [-4.48, -2.17, 29.25], [-2.56, -3.11, 29.27], [-2.56, -3.11, 27.17], [-4.47, -2.17, 27.14], [-4.48, -2.18, 25.06], [-2.56, -3.11, 25.06], [-2.56, -3.11, 22.94], [-4.47, -2.18, 22.96], [-4.45, -2.15, 20.91], [-2.53, -3.1, 20.85], [-11.39, -5.91, 31.24], [-3.59, -4.98, 31.42], [-3.59, -4.98, 29.25], [-11.39, -5.91, 29.27], [-11.39, -5.91, 27.17], [-3.59, -4.98, 27.14], [-3.59, -4.98, 25.05], [-11.39, -5.91, 25.05], [-11.39, -5.91, 22.93], [-3.59, -4.98, 22.95], [-3.55, -4.97, 20.89], [-11.38, -5.9, 20.82], [-10.51, -8.72, 31.24], [-2.71, -7.78, 31.42], [-2.71, -7.78, 29.25], [-10.51, -8.72, 29.27], [-10.51, -8.71, 27.17], [-2.71, -7.78, 27.14], [-2.72, -7.78, 25.06], [-10.51, -8.71, 25.06], [-10.53, -8.71, 22.94], [-2.72, -7.78, 22.96], [-2.73, -7.8, 20.91], [-10.55, -8.72, 20.85], [-9.33, -2.17, 31.24], [-1.53, -1.24, 31.42], [-1.53, -1.24, 29.25], [-9.33, -2.17, 29.27], [-9.33, -2.17, 27.17], [-1.53, -1.24, 27.14], [-1.54, -1.24, 25.06], [-9.33, -2.17, 25.06], [-9.32, -2.18, 22.94], [-1.54, -1.24, 22.97], [-1.54, -1.25, 20.93], [-9.31, -2.17, 20.86], [-8.45, -4.98, 31.24], [-10.36, -4.04, 31.42], [-10.36, -4.04, 29.25], [-8.45, -4.98, 29.27], [-8.45, -4.98, 27.17], [-10.36, -4.04, 27.14], [-10.36, -4.04, 25.06], [-8.44, -4.98, 25.05], [-8.43, -4.98, 22.92], [-10.35, -4.05, 22.96], [-10.33, -4.02, 20.92], [-8.42, -4.97, 20.84], [-6.39, -1.24, 31.24], [-8.3, -0.3, 31.42], [-8.3, -0.3, 29.25], [-6.39, -1.24, 29.27], [-6.39, -1.24, 27.17], [-8.3, -0.3, 27.14], [-8.3, -0.3, 25.06], [-6.39, -1.24, 25.05], [-6.39, -1.24, 22.94], [-8.31, -0.3, 22.97], [-8.32, -0.32, 20.92], [-6.39, -1.23, 20.84]], "relaxed_positions_A": [[-6.49, -1.28, 6.98], [-8.1, -3.85, 7.87], [-8.1, -1.28, 9.67], [-9.72, -3.85, 10.58], [-6.47, -1.28, 12.44], [-8.09, -3.86, 13.37], [-8.24, -1.13, 15.4], [-9.86, -3.82, 16.06], [-6.38, -1.15, 18.58], [-8.51, -4.87, 18.69], [-3.25, -1.28, 6.98], [-4.87, -3.85, 7.87], [-4.86, -1.28, 9.67], [-6.48, -3.85, 10.58], [-3.24, -1.28, 12.44], [-4.85, -3.86, 13.37], [-4.67, -1.29, 15.41], [-6.69, -3.45, 16.0], [-3.53, -0.4, 18.6], [-5.25, -3.92, 18.67], [-6.49, -6.42, 6.98], [-8.1, -8.99, 7.87], [-8.1, -6.42, 9.67], [-9.72, -8.99, 10.58], [-6.47, -6.43, 12.44], [-8.09, -9.0, 13.37], [-8.21, -6.41, 15.23], [-9.49, -9.16, 16.07], [-6.43, -6.0, 17.28], [-7.86, -7.93, 18.67], [-9.73, -1.28, 6.98], [-1.63, -3.85, 7.87], [-1.63, -1.28, 9.67], [-3.24, -3.85, 10.58], [-9.71, -1.28, 12.44], [-1.62, -3.86, 13.37], [-1.61, -1.27, 15.54], [-3.33, -4.05, 16.07], [-9.18, -2.11, 18.63], [-2.31, -3.03, 18.64], [-3.25, -6.42, 6.98], [-4.87, -8.99, 7.87], [-4.86, -6.42, 9.67], [-6.48, -8.99, 10.58], [-3.24, -6.43, 12.44], [-4.85, -9.0, 13.37], [-4.83, -6.37, 15.02], [-6.31, -8.86, 16.05], [-4.37, -7.01, 18.59], [-3.93, -9.85, 18.69], [-9.73, -6.42, 6.98], [-11.34, -8.99, 7.87], [-11.33, -6.42, 9.67], [-3.24, -8.99, 10.58], [-9.71, -6.43, 12.44], [-11.33, -9.0, 13.37], [-11.21, -6.46, 15.33], [-3.17, -8.75, 16.03], [-11.32, -5.88, 18.63], [-10.83, -8.75, 18.69], [-7.56, -7.8, 31.28], [-9.47, -6.86, 31.45], [-9.47, -6.86, 29.28], [-7.56, -7.8, 29.3], [-7.56, -7.8, 27.21], [-9.47, -6.86, 27.18], [-9.47, -6.86, 25.08], [-7.56, -7.8, 25.1], [-7.56, -7.78, 22.96], [-9.48, -6.86, 23.0], [-9.49, -6.86, 20.98], [-7.59, -7.8, 20.85], [-3.44, -0.32, 31.28], [-8.59, -9.66, 31.45], [-8.59, -9.67, 29.28], [-3.44, -0.32, 29.3], [-3.44, -0.32, 27.21], [-8.59, -9.67, 27.18], [-8.6, -9.66, 25.09], [-3.44, -0.32, 25.1], [-3.45, -0.32, 22.98], [-8.59, -9.66, 23.01], [-8.63, -9.68, 20.98], [-3.47, -0.33, 20.86], [-5.5, -4.06, 31.28], [-7.41, -3.12, 31.45], [-7.41, -3.12, 29.28], [-5.5, -4.06, 29.3], [-5.5, -4.06, 27.21], [-7.41, -3.12, 27.18], [-7.41, -3.12, 25.09], [-5.5, -4.06, 25.1], [-5.49, -4.07, 22.97], [-7.4, -3.12, 23.0], [-7.36, -3.11, 20.96], [-5.46, -4.05, 20.86], [-4.62, -6.86, 31.28], [-6.53, -5.93, 31.45], [-6.53, -5.93, 29.28], [-4.62, -6.86, 29.3], [-4.62, -6.86, 27.21], [-6.53, -5.93, 27.18], [-6.53, -5.93, 25.09], [-4.62, -6.86, 25.1], [-4.63, -6.86, 22.96], [-6.52, -5.93, 22.97], [-6.51, -5.94, 20.89], [-4.62, -6.88, 20.83], [-3.73, -9.67, 31.28], [-5.64, -8.73, 31.45], [-5.65, -8.73, 29.28], [-3.73, -9.67, 29.3], [-3.74, -9.67, 27.21], [-5.65, -8.73, 27.18], [-5.65, -8.73, 25.08], [-3.74, -9.66, 25.11], [-3.75, -9.67, 22.98], [-5.66, -8.73, 22.99], [-5.69, -8.74, 20.96], [-3.77, -9.69, 20.89], [-2.56, -3.12, 31.28], [-4.47, -2.19, 31.45], [-4.47, -2.19, 29.28], [-2.56, -3.12, 29.3], [-2.56, -3.12, 27.21], [-4.47, -2.19, 27.18], [-4.47, -2.19, 25.08], [-2.56, -3.12, 25.11], [-2.55, -3.12, 22.99], [-4.47, -2.19, 23.01], [-4.44, -2.17, 20.98], [-2.52, -3.11, 20.87], [-11.38, -5.93, 31.28], [-3.58, -4.99, 31.45], [-3.59, -4.99, 29.28], [-11.38, -5.93, 29.3], [-11.39, -5.93, 27.21], [-3.59, -4.99, 27.18], [-3.59, -4.99, 25.08], [-11.39, -5.93, 25.1], [-11.38, -5.93, 22.98], [-3.58, -5.0, 22.99], [-3.56, -4.98, 20.96], [-11.37, -5.92, 20.85], [-10.5, -8.73, 31.28], [-2.7, -7.8, 31.45], [-2.71, -7.8, 29.28], [-10.5, -8.73, 29.3], [-10.5, -8.73, 27.21], [-2.7, -7.8, 27.18], [-2.71, -7.8, 25.09], [-10.5, -8.73, 25.11], [-10.52, -8.73, 22.98], [-2.72, -7.79, 23.01], [-2.74, -7.81, 20.98], [-10.56, -8.74, 20.88], [-9.32, -2.19, 31.28], [-1.52, -1.25, 31.45], [-1.53, -1.26, 29.28], [-9.32, -2.19, 29.3], [-9.33, -2.19, 27.21], [-1.53, -1.25, 27.18], [-1.53, -1.26, 25.09], [-9.32, -2.19, 25.11], [-9.32, -2.19, 22.98], [-1.53, -1.25, 23.01], [-1.54, -1.27, 20.99], [-9.3, -2.18, 20.87], [-8.44, -4.99, 31.28], [-10.35, -4.06, 31.45], [-10.36, -4.06, 29.28], [-8.44, -4.99, 29.3], [-8.44, -4.99, 27.21], [-10.35, -4.06, 27.18], [-10.35, -4.06, 25.09], [-8.44, -4.99, 25.1], [-8.42, -5.0, 22.97], [-10.34, -4.06, 23.01], [-10.32, -4.04, 20.98], [-8.42, -4.98, 20.87], [-6.38, -1.26, 31.28], [-8.29, -0.32, 31.45], [-8.3, -0.32, 29.28], [-6.38, -1.25, 29.3], [-6.38, -1.25, 27.21], [-8.29, -0.32, 27.18], [-8.3, -0.32, 25.09], [-6.38, -1.25, 25.1], [-6.38, -1.25, 22.98], [-8.3, -0.32, 23.01], [-8.31, -0.34, 20.99], [-6.38, -1.24, 20.85]], "largest_force_eV_per_A": 0.06}, "notes_on_the_results": {"warnings": ["The joined cell has rearranged, moving an atom of Zr in Zr by 1.8 Å, and another search could end elsewhere."]}, "run_times": ["structure search with the learned potential PET-MAD and D3 (192 atoms): 359 s on 16 vCPUs (AMD EPYC).", "r²SCAN+rVV10 relaxation of a slab in our DFT code, 3 runs (60 to 192 atoms): 85 to 602 s each on 16 vCPUs (AMD EPYC, Intel Xeon).", "r²SCAN+rVV10 single point of a slab in our DFT code (192 atoms): 609 s on 60 vCPUs (Intel Xeon).", "r²SCAN+rVV10 single point of a slab in our DFT code, 2 runs (60 to 132 atoms): 107 to 202 s each on 16 vCPUs (AMD EPYC)."]}